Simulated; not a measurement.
{"property": "migration barrier, by several methods", "host": "SiC", "host_structure": "3C", "defect": "interstitial V", "charge": 2, "unpaired_electrons": 3, "definition": "The highest point of the lowest path that was found on which the guest can travel without end in at least one direction, counted from the defect's lowest form (a form is a relaxed local minimum), at a fixed charge and spin. As for diffusion in equilibrium, the path needn't pass through that form, though a guest that starts there has to get out of it first. The guest may take a host atom's site while that atom stays beside it (within 3.3 Å for the lowest form, unless the path has a lower one, and about 4.7 Å on the way, or 0.3 Å more in the larger cell). It leaves out the energy to form the defect, and any trapping at others. That path is r²SCAN's, for travel in all three dimensions. A rough first look in r²SCAN tried the charges +4, +3, +2, +1 and 0. This one was taken as the lowest of those over part of the gap. It needn't be the stable one at a given Fermi level.", "in_every_method": "The structures are r²SCAN's, in fixed supercells on the host's r²SCAN lattice, and the other methods' values are at those. A method shares the doubts of those that it builds on. There is no zero-point, thermal or spin–orbit term, and the two functionals have no added dispersion term. The number of unpaired electrons is held. A charged cell has a uniform background, and no correction, which would nearly cancel in a barrier.", "check_against_measurements": "Only the two functionals were set against measurements of anything like this defect. The search can miss a lower form or path, which no later method would mend, and a measured barrier can include trapping or be along a harder direction.", "methods": [{"method": "r²SCAN", "program": "dft", "how": "Plane-wave PAW DFT, on the host's r²SCAN lattice, with the supercell fixed and all atoms free. Forms were relaxed from many starts and joined by climbing-image elastic bands, in r²SCAN at 420 eV, in 128 sites with one mean-value k-point. The search then went on from its low forms and hops in 250 sites with one mean-value k-point. In all it took 175 relaxations and 115 bands in r²SCAN. r²SCAN's barrier is from single points on the deciding structures, at 520 eV with 2×2×2 k-points. Those runs were made earlier, and aren't among the times below.", "known_error": "It missed 10 loosely measured barriers of interstitials, most in nitrides, by 0.43 eV on average (at worst 1.15 too low).", "doubts": ["Some of these results are doubtful; see the notes after them."], "barrier_eV": 2.89, "notes_on_the_results": {"doubts": ["If the spin changes on the way, to 1 unpaired electrons, the barrier in r²SCAN could be as low as 2.49 eV. The crossing between the spins wasn't calculated.", "If the spin changes on the way, to 1 unpaired electrons, the barrier in HSE06 could be as low as 2.58 eV. The crossing between the spins wasn't calculated. That was in the earlier runs, in which HSE06 also relaxed the structures."]}}, {"method": "HSE06", "program": "dft", "how": "r²SCAN's value, plus the change from r²SCAN to HSE06 in self-consistent single points, in 128 sites at 520 eV with one mean-value k-point.", "known_error": "With its own structures it did about as well as r²SCAN on those.", "barrier_eV": 2.86}, {"method": "RPA+ on r²SCAN's orbitals", "program": "dft", "how": "r²SCAN's value, plus the change from r²SCAN to exact exchange with random-phase correlation and a local short-range correction, evaluated once on r²SCAN's orbitals. That is for the whole cell of 128 sites at 500 eV, without the cores' correlation, at the one k-point (½, ½, 0).", "known_error": "It wasn't checked on this sort of defect, and was no nearer than r²SCAN to other guests' measured barriers. Another k-point moved its change by up to 0.24 eV in a test with a small gap, and by 0.03 or less in four others.", "barrier_eV": 2.98, "each_run_with_its_scf": ["34.2 minutes on 32 vCPUs, with 31 GiB", "32.8 minutes on 32 vCPUs, with 31 GiB"]}, {"method": "RPA+ on HSE06's orbitals", "program": "dft", "how": "HSE06's value, plus the change from HSE06 to exact exchange with random-phase correlation and a local short-range correction, evaluated once on HSE06's orbitals. That is for the whole cell of 128 sites at 500 eV, without the cores' correlation, at the one k-point (½, ½, 0).", "known_error": "It wasn't checked on this sort of defect, and was no nearer than r²SCAN to other guests' measured barriers. Other k-points moved its change by up to 0.05 eV in five hops in Si and Ge.", "barrier_eV": 2.97, "each_run_with_its_scf": ["44.7 minutes on 60 vCPUs, with 50 GiB", "45.4 minutes on 60 vCPUs, with 50 GiB"]}, {"method": "CCSD(T) embedded in RPA+", "program": "dft", "how": "The value in RPA+ on HSE06's orbitals, plus the change when coupled cluster with singles, doubles and perturbative triples replaces it for 43 electrons on and around 1 V and 4 C, in the same cell and at the same k-point. It keeps about 8 to 11 virtual natural orbitals for each occupied one, with an MP2 correction for more. The rest of the crystal stays in RPA+.", "known_error": "It wasn't checked on this sort of defect, and was no nearer than r²SCAN to other guests' measured barriers. A larger region or more virtual orbitals moved it by up to 0.03 eV in five simple closed-shell hops.", "doubts": ["Some of these results are doubtful; see the notes after them."], "barrier_eV": 3.17, "each_run_with_its_scf_and_rpa": ["93.0 minutes on 60 vCPUs, with 53 GiB", "81.9 minutes on 60 vCPUs, with 53 GiB"], "notes_on_the_results": {"doubts": ["The program warned of embedding_open_shell_cut and embedding_orbital_count_uncertain, as given below."]}}], "warnings_in_those_runs": {"correlation_precision": "With these settings, the correlated method runs partly below double precision.", "embedding_open_shell_cut": "Energy differences, such as spin gaps, can be wrong by several tenths of an eV.", "embedding_orbital_count_uncertain": "The ccsd_t region doesn't have a well-defined number of occupied orbitals, so its energy can jump between runs."}, "structures": {"about": "r²SCAN's places in the smaller cell, in Å, of the atoms near the change, at the minimum and then at the saddle, where like atoms are paired by nearness. The saddle needn't lie beside the minimum, so the arrows needn't show a single hop, and an atom's periodic image may be nearer to the guest than the place that is shown. A star marks CCSD(T)'s region.", "unit_cell_ang": [[4.356, 0.0, 0.0], [0.0, 4.356, 0.0], [0.0, 0.0, 4.356]], "supercell_ang": [[0.0, 8.713, 8.713], [8.713, 0.0, 8.713], [8.713, 8.713, 0.0]], "atoms": ["V* 0.00 0.00 0.00 → -0.80 -0.51 0.63", "C* -1.06 1.08 1.06 → -0.94 1.25 1.19", "C* 1.19 1.09 -1.19 → 1.11 1.02 -1.12", "C* -1.08 -1.19 -1.20 → -1.10 -1.21 -1.26", "C* 1.20 -1.19 1.08 → 1.15 -1.15 1.07", "Si -2.33 -0.11 -0.12 → -2.58 -0.20 -0.49", "Si 0.12 -0.11 2.33 → 0.24 -0.01 2.47", "Si 0.05 -2.37 -0.05 → 0.10 -2.45 -0.11", "Si 0.11 2.35 -0.11 → 0.09 2.19 -0.04", "Si 0.05 -0.05 -2.39 → 0.05 -0.05 -2.28", "Si 2.39 -0.05 -0.05 → 2.24 -0.05 -0.05", "C -3.25 -1.16 1.05 → -3.17 -1.12 1.00", "Si -2.13 -2.23 2.13 → -2.08 -2.24 2.12", "C -1.05 -1.16 3.25 → -1.01 -1.14 3.28", "C -1.05 -3.34 1.05 → -1.03 -3.38 1.03"]}, "run_times": ["r²SCAN single point, in the DFT code, 2 runs (129 atoms): 16 to 18 s each on 16 vCPUs (AMD EPYC).", "HSE06 single point, in the DFT code, 2 runs (129 atoms): 99 to 120 s each on 16 vCPUs (AMD EPYC).", "RPA+ single point on r²SCAN's orbitals, in the DFT code, 2 runs (129 atoms): 1,968 to 2,055 s each on 32 vCPUs (AMD EPYC).", "RPA+ single point on HSE06's orbitals, in the DFT code, with no result, 2 runs (129 atoms): 919 to 984 s each on 32 vCPUs (AMD EPYC).", "RPA+ single point on HSE06's orbitals, in the DFT code, 2 runs (129 atoms): 2,683 to 2,727 s each on 60 vCPUs (Intel Xeon).", "CCSD(T) within RPA+ single point on HSE06's orbitals, in the DFT code, with no result, 2 runs (129 atoms): 922 to 1,072 s each on 32 vCPUs (AMD EPYC).", "CCSD(T) within RPA+ single point on HSE06's orbitals, in the DFT code, 2 runs (129 atoms): 4,913 to 5,584 s each on 60 vCPUs (Intel Xeon)."]}